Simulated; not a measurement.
{"formula": "Li4SrCaSi2O8", "space_group": "Pbcm", "property": "Bader charges", "method": {"name": "r²SCAN, with Bader's analysis of the density", "program": "our DFT code", "known_error": "In our tests on over 100 crystals, our DFT code's and VASP's mean charges of an element differed by 0.01 e in the median, and by about 0.3 e at most, in perchlorates, where our DFT code's match a calculation with all the electrons."}, "notes": ["A Bader charge is not an oxidation state: in a salt it's usually smaller, and in an alloy it also counts how the atoms share the space.", "Our own script averages the atoms' charges, and gives any maximum of the density on a bond between two like atoms of a non-metal or metalloid to those atoms.", "The remaining notes are on the crystal's structure and ground state.", "The gap in r²SCAN is typically 20 to 30% too narrow, by our tests."], "structure": {"cell": {"a": 4.975, "b": 9.911, "c": 14.031}, "sites": [["Li", "8e", 0.0162, 0.2236, 0.1281], ["Li", "8e", 0.458, 0.5032, 0.628], ["Sr", "4d", 0.4454, 0.7317, 0.25], ["Ca", "4a", 0, 0, 0], ["Si", "4c", 0.5173, 0.25, 0], ["Si", "4d", 0.0255, 0.4753, 0.25], ["O", "4d", 0.0791, 0.3114, 0.25], ["O", "4d", 0.2983, 0.0001, 0.25], ["O", "8e", 0.1661, 0.5448, 0.1555], ["O", "8e", 0.2894, 0.6648, 0.5733], ["O", "8e", 0.3215, 0.1506, 0.0617]], "relaxed_in": "r²SCAN", "starting_structure": "a calculated one from the Materials Project"}, "values": {"mean_charges_e": {"Li": 0.89, "Sr": 1.62, "Ca": 1.61, "Si": 3.3, "O": -1.67}, "mean_basin_volumes_Å3": {"Li": 2.9, "Sr": 16.1, "Ca": 11.9, "Si": 2.8, "O": 15.9}}, "ground_state": {"method": "r²SCAN", "program": "our DFT code", "energy_above_hull_meV_per_atom": 0, "magnetic_order": "none"}, "run_times": {"this_property": ["Our DFT code, r²SCAN single point with Bader charges (64 atoms, 60 k-points): 46 s on 16 vCPUs (AMD EPYC)."]}}